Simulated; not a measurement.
{"formula": "Mg10Si3O14F4", "space_group": "Pnnm", "property": "effective masses", "method": {"name": "r²SCAN without spin–orbit coupling or phonons, as the bare bands' conductivity masses, averaged over each edge's carriers at 300 K", "program": "The DFT code and BoltzTraP2 26.3.1", "known_error": "We have no test on bands as narrow as its holes', whose masses depend strongly on the functional, and whose real carriers often hop as small polarons, while in our tests the electrons' masses of 12 semiconductors were 8% off HSE06's."}, "notes": ["A carrier's mass is the harmonic mean over directions.", "The distance to the next band is the least at one k-point, among the states within 0.1 eV of the edge.", "A density-of-states mass gives the effective density of states at 300 K, and can lie under the conductivity mass where a band isn't parabolic.", "Values are capped at 50 mₑ. A heavier mass is only rough, and the interpolation's noise can make it far too light.", "Coordinates of k are in the reciprocal axes of the conventional cell.", "The remaining notes are on the crystal's structure and ground state.", "The measured crystal that matches it was made under high pressure, and may be only metastable at normal pressure.", "The gap in r²SCAN is typically 20 to 30% too narrow, by our tests."], "structure": {"cell": {"a": 5.031, "b": 13.944, "c": 8.629}, "sites": [["Mg", "4e", 0, 0, 0.3464], ["Mg", "4f", 0, 0.5, 0.3166], ["Mg", "4g", 0.3356, 0.1707, 0], ["Mg", "8h", 0.1519, 0.8244, 0.1797], ["Si", "2a", 0, 0, 0], ["Si", "4g", 0.0087, 0.3757, 0], ["O", "4g", 0.0074, 0.2563, 0], ["O", "4g", 0.2873, 0.5796, 0], ["O", "4g", 0.3076, 0.9192, 0], ["O", "8h", 0.1461, 0.0732, 0.1458], ["O", "8h", 0.1711, 0.4097, 0.1585], ["F", "8h", 0.0073, 0.2575, 0.3352]], "relaxed_in": "r²SCAN", "starting_structure": "a measured one from the Crystallography Open Database"}, "values": {"electron_mass_mₑ": 0.43, "electron_density_of_states_mass_mₑ": 0.43, "effective_density_of_conduction_states_at_300_K_per_cm3": 7e+18, "conduction_bottom_at": "Γ", "distance_to_the_next_conduction_band_eV": 0.83, "hole_mass_mₑ": "over 50", "hole_masses_by_direction_mₑ": {"along c": 40, "along a": "over 50", "along b": "over 50"}, "hole_density_of_states_mass_mₑ": 26, "effective_density_of_valence_states_at_300_K_per_cm3": 3.3e+21, "valence_top_at": "near k = (0.21, 0.11, 0.47)", "distance_to_the_next_valence_band_eV": 0.0}, "ground_state": {"method": "r²SCAN", "program": "dft", "energy_above_hull_meV_per_atom": 36, "magnetic_order": "none"}, "notes_on_the_results": {"notes": ["Holes, whose edge lies at a point near k = (0.21, 0.11, 0.47): 39.7 mₑ along c, 61 along a and 240 along b, with a harmonic mean of 66. Their density-of-states mass, with all bands and valleys, is 25.8 mₑ. Two bands meet at the edge."]}, "run_times": {"this_property": ["r²SCAN single point with band energies, 6 runs (62 atoms, 16 k-points): from 23 s (bands at 30 k-points) to 2.4 min (bands at 320 k-points) on 16 vCPUs (AMD EPYC), summing to 7.0 min.", "r²SCAN single point with band energies (62 atoms, 16 k-points, bands at 1 k-point): 27 s on 4 vCPUs (AMD EPYC).", "BoltzTraP2, band interpolation and Boltzmann transport (62 atoms, 10 bands, 257 irreducible k-points): 12 s on 4 vCPUs (AMD EPYC).", "Together these used 1.9 vCPU-hours."]}}